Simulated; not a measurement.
{"material": "amorphous SiO₂/largely crystalline HfO₂ with an oxide layer of 50% Ba and 50% Rb", "family": "dipole layers between amorphous silica and largely crystalline hafnia", "design": {"dopant": "Ba", "codopant": "Rb", "share": 50}, "added_cations_1e14_per_cm2": {"Ba": 3.63, "Rb": 3.63}, "method": "Learned potentials made this structure. NEP89 quenched the two films, and PET-MAD relaxed them, and then, with every mass set to 25 u, melted the middle of the stack at 5000 K, held it at 3200 K for 4.5 ps, cooled it to 1400 K in 9 ps and then to 100 K, and relaxed it. r²SCAN at 500 eV (PAW, Γ point, dipole correction) then relaxed it for up to 12 steps, towards 0.12 eV/Å. Atoms tagged 0 stayed where the potentials put them, and those tagged 2 moved as one body. The undoped stacks' and crystalline oxides' values were calculated beforehand in the DFT code, with the same PAW files. A threshold shift is the vacuum step of a blank, which is the same stack with a layer of HfO₂, less this stack's.", "check_against_measurements": "This method missed its check: for six elements, differences between mean shifts were 0.32 V off, where 0.25 was allowed and predicting no change gives 0.44. That supports a large change's direction, and not its size. The other quantities are unchecked. No measured shift was compared for Ba. No measured shift was compared for Rb.", "limits": "There is no silicon channel, gate metal or fixed charge, and the layer was put at the interface by hand. The potentials have no explicit long-range electrostatics. PET-MAD's energies favour large dipoles more than r²SCAN's do, so it probably exaggerates differences between layers. The slab's free faces can set its gap. The melt's height is fixed by an assumed volume for each oxide, which the added thickness mostly repeats.", "note": "This is one small glass. Its step scatters from glass to glass by 0.6 to 1.2 V, depending on the layer, so only the mean of many is a prediction. A state's shares are as the DFT code divides it among the atoms, and another division would give other shares.", "zero_of_the_shifts": "The blank only adds HfO₂ to HfO₂, which should shift nothing, yet its vacuum step lies 0.26 ± 0.05 V from that of the stack with no layer, for an unknown cause. So the zero of these shifts is unsure by about that much, and those from the blank were mostly more negative than the measured ones.", "threshold_shift_of_all_cells_V": {"mean": -1.64, "standard_error": 0.106, "cells": 126, "mean_from_the_stack_with_no_layer": -1.378}, "r2SCAN": {"vacuum_step_hafnia_less_silica_eV": 1.204, "slab_gap_eV": 2.558, "highest_filled_state_shares": {"O": 0.95, "Si": 0.01, "Hf": 0.04, "Ba": 0.01, "Rb": 0.0}, "lowest_empty_state_shares": {"O": 0.59, "Si": 0.39, "Hf": 0.0, "Ba": 0.0, "Rb": 0.02}, "threshold_shift_V": -2.17, "largest_force_left_eV_per_angstrom": 0.078, "dopants": {"Ba": {"effective_coordination_number": 5.37, "oxygen_bond_angstrom": 2.72, "share_of_its_oxygens_on_Si": 0.56, "share_of_its_oxygens_on_Hf": 0.67}, "Rb": {"effective_coordination_number": 6.48, "oxygen_bond_angstrom": 2.941, "share_of_its_oxygens_on_Si": 0.9, "share_of_its_oxygens_on_Hf": 0.2}}, "Si_O_Si_bridges": 42, "oxygens_on_one_Si": 12, "O_O_bonds": 0}, "HSE06_on_that_structure": {"vacuum_step_hafnia_less_silica_eV": 1.171, "slab_gap_eV": 3.494}, "structure_from_the_learned_potentials": {"cell_angstrom": [10.5, 10.5, 30.0], "elements": "O Si Si Si O O O Si O O O O O O O Si O O Si Si O O Si O O Si O O Si O Si O Si O Si O O O Si O O O O O Si Si O O O Si O O O O Si O O Si O O O O O Si O Si O Si Si Si O O O O Hf O O O Hf Hf O Hf O Hf Hf O O Hf O O O O Hf O O O O Hf Hf O O O Hf O O Hf O O O O Hf O Hf Hf O O Hf Hf Hf O O O O O O O O O Hf O O Hf Hf Hf Hf O O O O Hf O O O O O Ba O Ba O O Rb Rb Rb Rb O Ba O Ba", "tags": "00010101100101010011101101110001011110000001000010010101011110101100010112121211111222221212111212222222112122211212121121221211112122121122211111111111111111", "positions_angstrom": [[7.743, 0.365, 5.83], [9.655, 6.299, 8.449], [7.18, 1.645, 6.705], [8.414, 6.621, 11.323], [1.966, 5.513, 6.032], [2.765, 4.11, 10.004], [10.245, 7.582, 7.664], [2.949, 8.131, 9.943], [3.265, 8.563, 14.137], [6.762, 8.245, 5.636], [7.498, 1.3, 8.283], [1.355, 10.134, 13.203], [8.402, 5.485, 7.798], [5.667, 8.114, 11.96], [0.429, 5.288, 8.371], [0.346, 0.889, 13.606], [3.124, 0.401, 7.057], [3.268, 7.054, 7.795], [0.471, 6.034, 13.067], [2.209, 1.808, 16.047], [4.158, 5.718, 11.698], [9.973, 4.476, 6.079], [2.671, 5.436, 11.039], [1.556, 5.103, 12.191], [5.882, 6.712, 7.623], [7.398, 1.703, 16.583], [6.925, 5.965, 11.25], [7.142, 9.918, 10.364], [1.796, 0.036, 7.927], [5.55, 1.588, 6.506], [4.544, 6.226, 8.381], [2.08, 6.735, 10.214], [3.195, 3.532, 8.473], [9.165, 6.748, 9.896], [7.83, 10.45, 14.31], [0.222, 1.812, 12.35], [6.174, 0.961, 17.372], [1.057, 1.199, 8.821], [6.973, 10.341, 8.832], [4.412, 6.795, 5.496], [4.245, 4.676, 7.999], [9.366, 8.758, 5.645], [4.045, 2.17, 8.582], [3.634, 1.729, 15.312], [7.913, 9.271, 6.225], [8.308, 4.665, 6.401], [7.144, 5.593, 5.598], [2.264, 9.379, 8.972], [7.56, 9.111, 15.146], [2.872, 6.86, 6.217], [5.365, 10.351, 8.474], [4.457, 7.309, 9.698], [7.734, 9.245, 7.874], [2.847, 8.865, 11.424], [6.051, 6.814, 6.011], [0.9, 1.634, 14.992], [7.751, 3.126, 6.375], [6.92, 9.117, 11.795], [9.425, 0.147, 14.019], [5.92, 6.056, 13.691], [7.011, 10.297, 12.874], [1.903, 3.441, 7.461], [8.249, 8.142, 11.924], [0.908, 4.65, 6.938], [2.066, 0.539, 17.072], [5.578, 6.448, 12.193], [0.64, 10.018, 6.956], [0.274, 8.526, 6.464], [4.538, 0.976, 7.624], [2.204, 8.732, 13.0], [1.712, 7.989, 5.827], [0.066, 5.648, 14.554], [8.787, 4.084, 20.595], [2.243, 5.746, 22.682], [9.732, 2.238, 20.373], [10.216, 2.251, 22.476], [0.901, 7.421, 20.837], [2.244, 9.247, 22.685], [4.622, 2.275, 20.338], [4.676, 5.658, 20.349], [3.504, 4.0, 20.673], [9.957, 5.695, 20.325], [3.262, 5.658, 18.732], [3.709, 9.245, 24.083], [6.374, 0.502, 22.981], [7.489, 2.254, 22.683], [4.961, 5.752, 22.498], [6.374, 7.5, 22.981], [0.87, 9.057, 18.868], [5.004, 0.499, 24.455], [0.344, 2.654, 18.796], [7.819, 4.003, 24.499], [9.984, 9.159, 20.341], [8.87, 0.323, 20.471], [8.517, 5.734, 18.63], [7.486, 9.252, 22.686], [3.62, 0.362, 20.559], [3.709, 2.245, 24.083], [8.966, 2.251, 24.063], [10.258, 7.501, 24.43], [7.818, 0.503, 24.498], [10.214, 5.75, 22.476], [3.708, 5.746, 24.08], [4.961, 9.251, 22.5], [3.607, 7.428, 20.632], [2.158, 0.29, 19.128], [2.561, 7.495, 24.499], [8.622, 8.981, 18.704], [2.561, 3.996, 24.498], [5.004, 7.497, 24.456], [1.129, 0.496, 22.964], [8.677, 0.92, 17.18], [2.151, 7.383, 19.245], [1.129, 3.996, 22.961], [7.964, 2.216, 19.273], [2.561, 0.495, 24.504], [7.223, 4.06, 19.127], [8.966, 5.75, 24.063], [2.006, 3.938, 19.167], [3.0, 2.167, 19.04], [10.259, 3.997, 24.432], [6.133, 7.483, 20.871], [10.256, 0.5, 24.431], [5.004, 3.999, 24.457], [6.005, 5.864, 18.791], [4.962, 2.252, 22.5], [3.363, 9.082, 18.719], [5.427, 3.139, 18.732], [4.778, 9.204, 20.328], [2.084, 3.296, 16.77], [2.244, 2.244, 22.685], [7.373, 7.403, 19.267], [1.128, 7.497, 22.961], [8.965, 9.25, 24.063], [7.46, 0.216, 18.913], [7.488, 5.751, 22.684], [8.847, 7.413, 20.672], [0.857, 4.081, 20.851], [7.819, 7.5, 24.498], [6.374, 4.001, 22.982], [10.214, 9.25, 22.476], [9.469, 5.878, 12.292], [0.852, 0.494, 20.722], [6.104, 0.5, 20.608], [0.775, 5.756, 18.756], [4.684, 3.853, 16.443], [7.236, 1.327, 14.971], [4.515, 9.823, 16.036], [6.117, 4.089, 20.89], [1.012, 7.57, 12.893], [10.344, 9.376, 16.401], [10.291, 9.844, 10.571], [10.127, 3.089, 10.154], [2.92, 1.445, 11.466], [6.103, 9.025, 18.777], [10.112, 3.815, 16.486], [7.416, 3.349, 16.761], [7.966, 6.688, 14.883]]}, "structure_after_r2SCAN": {"cell_angstrom": [10.5, 10.5, 30.0], "elements": "O Si Si Si O O O Si O O O O O O O Si O O Si Si O O Si O O Si O O Si O Si O Si O Si O O O Si O O O O O Si Si O O O Si O O O O Si O O Si O O O O O Si O Si O Si Si Si O O O O Hf O O O Hf Hf O Hf O Hf Hf O O Hf O O O O Hf O O O O Hf Hf O O O Hf O O Hf O O O O Hf O Hf Hf O O Hf Hf Hf O O O O O O O O O Hf O O Hf Hf Hf Hf O O O O Hf O O O O O Ba O Ba O O Rb Rb Rb Rb O Ba O Ba", "tags": "00010101100101010011101101110001011110000001000010010101011110101100010112121211111222221212111212222222112122211212121121221211112122121122211111111111111111", "positions_angstrom": [[7.743, 0.365, 5.83], [9.655, 6.299, 8.449], [7.18, 1.645, 6.705], [8.46, 6.553, 11.338], [1.966, 5.513, 6.032], [2.796, 4.104, 10.001], [10.245, 7.582, 7.664], [2.987, 8.121, 9.907], [3.359, 8.247, 14.012], [6.762, 8.245, 5.636], [7.498, 1.3, 8.283], [1.608, 10.079, 13.197], [8.402, 5.485, 7.798], [5.727, 8.019, 11.981], [0.429, 5.288, 8.371], [0.558, 0.827, 13.438], [3.124, 0.401, 7.057], [3.268, 7.054, 7.795], [0.536, 6.072, 13.01], [2.549, 1.642, 15.668], [4.236, 5.659, 11.691], [9.973, 4.476, 6.079], [2.735, 5.425, 11.04], [1.628, 5.106, 12.195], [5.882, 6.712, 7.623], [7.712, 1.532, 16.271], [6.983, 5.875, 11.288], [7.127, 9.84, 10.325], [1.796, 0.036, 7.927], [5.55, 1.588, 6.506], [4.544, 6.226, 8.381], [2.139, 6.715, 10.2], [3.195, 3.532, 8.473], [9.185, 6.7, 9.9], [8.053, 10.353, 14.107], [0.539, 1.73, 12.164], [6.507, 0.74, 17.037], [1.057, 1.199, 8.821], [6.973, 10.341, 8.832], [4.412, 6.795, 5.496], [4.245, 4.676, 7.999], [9.366, 8.758, 5.645], [4.045, 2.17, 8.582], [3.87, 1.619, 14.755], [7.913, 9.271, 6.225], [8.308, 4.665, 6.401], [7.144, 5.593, 5.598], [2.264, 9.379, 8.972], [7.8, 8.989, 14.906], [2.872, 6.86, 6.217], [5.365, 10.351, 8.474], [4.491, 7.301, 9.676], [7.734, 9.245, 7.874], [2.968, 8.851, 11.366], [6.051, 6.814, 6.011], [1.097, 1.594, 14.793], [7.751, 3.126, 6.375], [6.971, 9.02, 11.751], [9.618, 0.06, 13.689], [6.0, 5.95, 13.743], [7.086, 10.241, 12.761], [1.903, 3.441, 7.461], [8.311, 8.086, 11.862], [0.908, 4.65, 6.938], [2.501, 0.296, 16.588], [5.652, 6.364, 12.251], [0.64, 10.018, 6.956], [0.274, 8.526, 6.464], [4.538, 0.976, 7.624], [2.324, 8.639, 12.909], [1.712, 7.989, 5.827], [0.195, 5.766, 14.525], [9.216, 3.768, 20.038], [2.673, 5.38, 22.163], [10.135, 1.895, 19.885], [10.646, 1.885, 21.956], [1.342, 7.061, 20.297], [2.674, 8.881, 22.166], [5.076, 1.927, 19.827], [5.114, 5.282, 19.826], [3.926, 3.648, 20.198], [10.407, 5.358, 19.833], [3.712, 5.288, 18.202], [4.139, 8.879, 23.563], [6.804, 0.136, 22.462], [7.919, 1.888, 22.164], [5.391, 5.386, 21.979], [6.804, 7.134, 22.462], [1.31, 8.708, 18.343], [5.434, 0.133, 23.936], [0.794, 2.205, 18.329], [8.25, 3.636, 23.98], [10.431, 8.807, 19.828], [9.295, -0.037, 19.949], [8.964, 5.442, 18.077], [7.916, 8.886, 22.167], [4.036, -0.008, 20.064], [4.139, 1.879, 23.564], [9.396, 1.885, 23.544], [10.688, 7.135, 23.911], [8.248, 0.137, 23.979], [10.644, 5.384, 21.956], [4.138, 5.38, 23.561], [5.391, 8.885, 21.98], [4.036, 7.065, 20.086], [2.571, -0.04, 18.657], [2.991, 7.129, 23.98], [9.066, 8.624, 18.173], [2.991, 3.63, 23.979], [5.434, 7.131, 23.937], [1.559, 0.13, 22.444], [8.996, 0.64, 16.688], [2.595, 7.03, 18.711], [1.559, 3.63, 22.442], [8.338, 1.883, 18.808], [2.991, 0.129, 23.984], [7.645, 3.753, 18.608], [9.396, 5.384, 23.544], [2.463, 3.565, 18.701], [3.46, 1.802, 18.563], [10.69, 3.631, 23.912], [6.548, 7.125, 20.358], [10.687, 0.134, 23.912], [5.434, 3.633, 23.938], [6.447, 5.579, 18.236], [5.392, 1.886, 21.981], [3.796, 8.75, 18.181], [5.766, 2.961, 18.237], [5.196, 8.848, 19.817], [2.5, 3.1, 16.444], [2.674, 1.878, 22.166], [7.816, 7.079, 18.8], [1.558, 7.131, 22.442], [9.395, 8.884, 23.544], [7.885, -0.139, 18.431], [7.918, 5.385, 22.165], [9.285, 7.07, 20.183], [1.257, 3.71, 20.337], [8.249, 7.134, 23.978], [6.804, 3.635, 22.462], [10.644, 8.884, 21.956], [9.539, 5.811, 12.273], [1.272, 0.109, 20.227], [6.525, 0.141, 20.096], [1.213, 5.367, 18.247], [4.999, 3.854, 16.008], [7.466, 1.269, 14.662], [4.848, 9.634, 15.711], [6.549, 3.745, 20.379], [1.025, 7.604, 12.721], [10.784, 9.082, 15.903], [10.384, 9.85, 10.62], [10.229, 3.08, 10.172], [3.406, 1.566, 11.899], [6.536, 8.679, 18.259], [10.488, 3.726, 16.253], [7.799, 3.168, 16.446], [8.108, 6.536, 15.085]]}, "run_times": ["melt and quench of 2 cells with the learned potential PET-MAD, 64 runs (158 atoms): 2,030 to 7,822 s each on 4 vCPUs (AMD EPYC, Intel Xeon).", "r²SCAN relaxation, 126 runs (158 atoms): 132 to 1,208 s each on 16 vCPUs (AMD EPYC, Intel Xeon).", "HSE06 single point, 4 runs (158 atoms): 403 to 913 s each on 16 vCPUs (AMD EPYC, Intel Xeon)."]}